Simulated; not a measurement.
{"film": "amorphous HfO₂", "guest": "Tl", "charge": "+1", "method": "Plane-wave PAW DFT in our DFT code, at Γ, in fixed periodic cells with one added atom of the guest. Many starts were proposed by a learned potential, and r²SCAN found every structure here, with a cutoff of 330 eV, coarse grids and a held total spin. Energies are single points at those structures, with a free spin and the program's search for lower electronic states, in r²SCAN, r²SCAN+rVV10 and PBEsol at 570 eV, and in HSE06 and DD-PBE0 at 510 eV. (The cutoffs are smooth, and the program's warnings quote their upper ends, 10% higher.) Another method may prefer another site, spin or path than r²SCAN's. DD-PBE0 is PBE0 with 1/ε∞ of exact exchange, here 0.23. A full shell with a wide gap was tested for a magnetic state only in r²SCAN. There is no spin–orbit coupling, and no thermal or zero-point term. A cell's highest filled and lowest empty Kohn–Sham levels are given where they lie at the guest, shifted for its images, which can put them outside the gap.", "cells": "The film is modelled by 6 periodic cells, with no surface, which were chosen from 12 for a low energy and a wide gap. First the learned potential PET-MAD-S 1.6 quenched them from the melt at a median rate of about 70 K/ps, with springs to keep hot anions from pairing. r²SCAN, in an earlier build of our DFT code, then aged each by keeping whichever of over 100 local disturbances lowered it, and r²SCAN+rVV10 relaxed it to zero stress. This record uses 4 of them.", "check_against_measurements": "This film and charge haven't been checked. In the method's main check, which it missed, singly charged ions' barriers in SiO₂ and As₂Se₃ were about a quarter too low. Six looser comparisons were from 56% too low to 31% too high, and four disputed or doubtful measurements were missed by factors of 2 to 9.", "known_errors": "Cells' barriers scatter by a median 21% of their mean. A missed chain leaves a barrier too high, and a missed site too low. Searched twice as hard from another seed, 11 barriers under 2.8 eV moved by a mean of 7% (37% at worst). Higher ones are usually too high: 11 moved by a mean of 12% (39% at worst), mostly downwards. The RPA, at r²SCAN's structures, differed from 113 full shells' barriers by a mean of 4%, and VASP's r²SCAN from 14 barriers by 1%. In cells four times as large, 9 barriers at charge +1 moved by a mean of 1.4%, and 3 other saddles weren't found again. Real films have rarer and deeper traps, and other defects, than a few small cells do.", "film_alone": {"atoms_in_a_cell": {"Hf": 36, "O": 72}, "density_g_per_cm3": 9.71, "r²SCAN_permittivity_at_Γ_as_a_median_of_three_cells": {"static": 19.0, "optical": 4.43}, "gap_at_Γ_eV": {"r²SCAN": 4.46, "r²SCAN+rVV10": 4.43, "PBEsol": 3.91, "HSE06": 5.57, "DD-PBE0": 6.14}}, "definitions": "A cell's barrier is the highest top on the lowest chain of hops found that takes the guest from its lowest site to a site at least 10 Å away, and counts from the lowest site. The search, in r²SCAN, pulled the guest from the low sites in many directions, ran elastic bands between some of them, converged the saddles that mattered, and relaxed to both sides of each. The other methods were run only at the first site and r²SCAN's one or two highest tops, so they can miss their own highest. It's that atom's own barrier, with no field and no other defect. The charge is the whole cell's, and the barrier has no correction for its images. The film's strain energy is that of its atoms as they stand, with the guest taken away, over the untouched film. Its lasting change compares the last site with the first, each emptied and relaxed. Two of the film's atoms count as bonded up to 0.33 Å over their covalent radii's sum, unless both are Si, Ge, B or P and they share two or more N, O or C neighbours. A bond is listed as broken or made only if their distance also changes by over 0.5 Å, and a metal's contacts with metals, Si or Ge aren't listed.", "this_charge's_mean_energy_over_the_stablest_at_mid-gap_eV": {"r²SCAN": 0.0, "HSE06": 0.0}, "methods_spread_percent_of_r²SCAN's": 10, "methods_agree_on_the_cells'_order": true, "rates": {"about": "log₁₀ of the rate a second of such a move, from each method's mean barrier, with an assumed prefactor of 10¹³ a second, no field, and the film and the charge unchanged. An error of 0.2 eV is 1.5 powers of ten at 400 °C.", "100 °C": {"r²SCAN": -59.4, "r²SCAN+rVV10": -59.5, "PBEsol": -52.4, "HSE06": -59.4, "DD-PBE0": -59.8, "r²SCAN's_slowest_and_fastest_cells": [-63.9, -51.0]}, "400 °C": {"r²SCAN": -27.1, "r²SCAN+rVV10": -27.2, "PBEsol": -23.2, "HSE06": -27.1, "DD-PBE0": -27.4, "r²SCAN's_slowest_and_fastest_cells": [-29.7, -22.5]}}, "by_cell": {"cell 1": {"search": "11 paths that a learned potential proposed, 484 pulls and 16 bands met 117 sites and 45 converged saddles, in 16,643 force calls, of which the last 4,677 gained little or nothing. It had gone on from a lower site that was found after it first ended.", "r²SCAN": {"lowest_site": {"film's_bonds_changed": {"broken": {"Hf–O": 6}, "made": {"Hf–O": 7}}, "neighbours_Å": "O 2.55, O 2.59, O 2.60, O 2.66, Hf 3.00", "guest's_Bader_charge_e": 0.67, "cell's_moment_μB": 0, "highest_filled_level": {"over_the_film's_valence_edge_eV": 0.17, "share_on_the_guest": 0.27}, "film's_strain_energy_eV": 0.69, "atoms_within_3.6_Å_of_the_guest_xyz": "O -1.31 -1.92 1.04; O 0.96 -0.83 -2.25; O 1.92 -0.92 1.49; O 1.13 1.87 1.52; O 0.29 2.09 -1.82; O -2.78 0.78 -0.21; Hf -1.75 2.03 -1.34; O 2.98 0.23 -0.48; Hf 0.33 -1.78 2.44; O -0.97 2.91 0.38; O -1.44 -2.15 -1.75; O -2.01 0.07 -2.65; Hf 1.05 3.23 -0.22; Hf 2.68 -1.66 -1.35; O -1.94 1.25 2.55; Hf 3.05 1.04 1.53; Hf 1.58 1.00 -3.06; Hf -0.94 -3.46 -0.27"}, "highest_top": {"distance_from_the_lowest_site_Å": 7.4, "film's_bonds_changed_since_then": {"broken": {"Hf–O": 14}, "made": {"Hf–O": 11}}, "neighbours_Å": "O 2.19, O 2.35, O 2.42, O 2.65, Hf 2.68", "guest's_Bader_charge_e": 0.67, "cell's_moment_μB": 0, "highest_filled_level": {"over_the_film's_valence_edge_eV": 0.41, "share_on_the_guest": 0.24}, "film's_strain_energy_eV": 5.63, "atoms_within_3.6_Å_of_the_guest_xyz": "O -1.56 -0.46 -1.46; O -1.09 1.14 1.74; O -1.26 -1.57 1.35; O 1.58 -0.65 2.03; Hf 2.61 0.08 -0.58; O 2.30 1.76 0.66; O 1.79 1.27 -2.05; Hf -2.80 -1.11 -0.05; Hf -0.14 -0.18 3.05; O 2.66 -1.80 -0.99; O 0.49 -2.00 -2.67; Hf -0.01 1.53 -3.08; O -1.71 2.17 -2.27"}, "hops": [{"top_eV": 4.4, "neighbours_at_the_top_Å": "O 2.14, O 2.49, O 2.54, O 2.66, Hf 2.68", "next_site_eV": 2.45, "neighbours_there_Å": "O 2.25, O 2.47, O 2.48, O 2.48", "guest_moves_Å": 4.5, "film's_largest_move_Å": 2.8, "lesser_sites_passed": 3}, {"top_eV": 4.74, "neighbours_at_the_top_Å": "O 2.19, O 2.35, O 2.42, O 2.65, Hf 2.68", "next_site_eV": 3.12, "neighbours_there_Å": "O 2.24, O 2.39, O 2.42, O 2.59, O 2.70, Hf 2.88, Hf 2.98", "guest_moves_Å": 6.1, "film's_largest_move_Å": 1.5, "lesser_sites_passed": 4}, {"top_eV": 4.14, "neighbours_at_the_top_Å": "O 2.32, O 2.39, O 2.53, O 2.62, O 2.68, Hf 2.91, Hf 2.91, Hf 2.95", "next_site_eV": 2.4, "neighbours_there_Å": "O 2.39, O 2.43, O 2.66, O 2.66, Hf 2.94, Hf 3.06, Hf 3.09", "guest_moves_Å": 0.8, "film's_largest_move_Å": 2.0}, {"top_eV": 3.79, "neighbours_at_the_top_Å": "O 2.40, O 2.41, O 2.54, O 2.58, O 2.63, Hf 2.90", "next_site_eV": 3.23, "neighbours_there_Å": "O 2.18, O 2.54, Hf 2.88", "guest_moves_Å": 3.2, "film's_largest_move_Å": 1.3, "lesser_sites_passed": 1}, {"top_eV": 4.17, "neighbours_at_the_top_Å": "O 2.16, O 2.52, O 2.55, Hf 2.65, O 2.70", "next_site_eV": 2.55, "neighbours_there_Å": "O 2.40, O 2.41, O 2.49, O 2.50, O 2.64, Hf 2.72", "guest_moves_Å": 1.4, "film's_largest_move_Å": 2.2, "lesser_sites_passed": 1}, {"top_eV": 3.46, "neighbours_at_the_top_Å": "O 2.17, O 2.34, O 2.45, O 2.71, Hf 2.80, Hf 2.89", "next_site_eV": 2.82, "neighbours_there_Å": "O 2.25, O 2.40, O 2.59, Hf 2.90, Hf 3.05", "guest_moves_Å": 2.2, "film's_largest_move_Å": 2.0}], "film's_bonds_changed_at_the_end": {"broken": {"Hf–O": 8}, "made": {"Hf–O": 9}}, "lasting_change_in_the_film_eV": -0.1}}, "cell 2": {"search": "3 paths that a learned potential proposed, 438 pulls and 22 bands met 146 sites and 44 converged saddles, in 16,006 force calls, of which the last 5,428 gained little or nothing.", "r²SCAN": {"lowest_site": {"film's_bonds_changed": {"broken": {"Hf–O": 24}, "made": {"Hf–O": 30}}, "neighbours_Å": "O 2.37, O 2.48, Hf 3.29", "guest's_Bader_charge_e": 0.71, "cell's_moment_μB": 0, "highest_filled_level": {"over_the_film's_valence_edge_eV": -0.16, "share_on_the_guest": 0.24}, "film's_strain_energy_eV": 0.07, "atoms_within_3.6_Å_of_the_guest_xyz": "O 0.14 -2.03 1.21; O -2.04 0.12 -1.41; O 1.88 0.08 -2.00; O 2.36 -1.41 0.06; O -0.29 -2.32 -1.82; O -0.90 0.47 2.80; O -2.57 1.35 1.13; Hf -2.04 2.18 -1.03; Hf -0.64 2.42 2.13; Hf 3.36 0.32 -0.38; Hf 1.94 -1.90 2.12; O 2.92 0.05 1.84; O -0.98 3.32 0.37; O 2.76 2.09 0.38; Hf 0.98 -1.43 -3.07"}, "highest_top": {"distance_from_the_lowest_site_Å": 8.0, "film's_bonds_changed_since_then": {"broken": {"Hf–O": 19}, "made": {"Hf–O": 16}}, "neighbours_Å": "O 2.09, O 2.31, O 2.38, Hf 2.58, Hf 2.73, Hf 2.81", "guest's_Bader_charge_e": 0.61, "cell's_moment_μB": 0, "highest_filled_level": {"over_the_film's_valence_edge_eV": 0.41, "share_on_the_guest": 0.22}, "film's_strain_energy_eV": 2.45, "atoms_within_3.6_Å_of_the_guest_xyz": "O 0.02 -1.83 1.01; O 2.05 -0.23 -1.04; O -2.27 -0.67 -0.24; Hf 1.50 1.94 -0.79; Hf -2.10 1.60 -0.71; O -1.97 1.26 1.51; Hf -1.87 -0.75 1.97; O -0.31 2.82 -0.50; O -1.53 0.44 -2.53; Hf 0.87 -2.88 -0.62; O 0.00 -0.36 3.14; O 2.84 -0.29 1.45; O 1.86 2.38 1.20; O 1.19 1.51 -2.70; Hf 1.59 -1.62 2.43; O 1.06 -2.02 -2.52; O -1.21 -2.85 -1.48; Hf -2.39 -1.31 -2.26"}, "hops": [{"top_eV": 2.41, "neighbours_at_the_top_Å": "O 2.46, O 2.48, O 2.56, O 2.63", "next_site_eV": 1.79, "neighbours_there_Å": "O 2.32, O 2.43, O 2.43, Hf 2.86", "guest_moves_Å": 1.6, "film's_largest_move_Å": 1.9, "lesser_sites_passed": 2}, {"top_eV": 5.02, "neighbours_at_the_top_Å": "O 2.24, O 2.47, O 2.51, O 2.65, O 2.67, Hf 2.98, Hf 3.00", "next_site_eV": 4.04, "neighbours_there_Å": "O 2.32, O 2.49, O 2.58, O 2.63, O 2.71, Hf 2.83", "guest_moves_Å": 3.5, "film's_largest_move_Å": 1.7, "lesser_sites_passed": 1}, {"top_eV": 4.69, "top_is": "the highest point of a pull or a band, as no saddle converged", "neighbours_at_the_top_Å": "O 2.38, O 2.45, O 2.48, Hf 2.64", "next_site_eV": 2.44, "neighbours_there_Å": "O 2.33, O 2.40, O 2.44, O 2.51, O 2.69, Hf 2.79, Hf 3.16", "guest_moves_Å": 3.3, "film's_largest_move_Å": 0.8}, {"top_eV": 3.96, "top_is": "the highest point of a pull or a band, as no saddle converged", "neighbours_at_the_top_Å": "O 2.21, O 2.24, O 2.51, O 2.53, O 2.69, Hf 2.72", "next_site_eV": 2.76, "neighbours_there_Å": "O 2.47, O 2.52, O 2.53, O 2.68, Hf 2.80, Hf 2.94", "guest_moves_Å": 2.3, "film's_largest_move_Å": 1.8}, {"top_eV": 5.25, "neighbours_at_the_top_Å": "O 2.20, O 2.27, O 2.54, O 2.62, Hf 2.80, Hf 2.85", "next_site_eV": 4.1, "neighbours_there_Å": "O 2.34, O 2.38, O 2.39, O 2.46, O 2.66, Hf 2.67, O 2.68, Hf 2.84", "guest_moves_Å": 4.0, "film's_largest_move_Å": 0.4, "lesser_sites_passed": 1}, {"neighbours_at_the_top_Å": "O 2.09, O 2.31, O 2.38, Hf 2.58, Hf 2.73, Hf 2.81", "next_site_eV": 1.74, "neighbours_there_Å": "O 2.38, O 2.40, O 2.45, Hf 2.98", "guest_moves_Å": 4.0, "film's_largest_move_Å": 3.6, "lesser_sites_passed": 2}], "film's_bonds_changed_at_the_end": {"broken": {"Hf–O": 26}, "made": {"Hf–O": 19}}, "lasting_change_in_the_film_eV": 0.98}}, "cell 3": {"search": "9 paths that a learned potential proposed, 184 pulls and 7 bands met 83 sites and 38 converged saddles, in 9,026 force calls, of which the last 4,781 gained little or nothing.", "r²SCAN": {"lowest_site": {"film's_bonds_changed": "none", "neighbours_Å": "O 2.43, O 2.54, O 2.66", "guest's_Bader_charge_e": 0.73, "cell's_moment_μB": 0, "highest_filled_level": {"over_the_film's_valence_edge_eV": 0.38, "share_on_the_guest": 0.32}, "film's_strain_energy_eV": 0.43, "atoms_within_3.6_Å_of_the_guest_xyz": "O 0.75 -2.24 0.57; O -1.81 -1.22 1.29; O 0.57 0.84 -2.46; O -2.03 -0.68 -1.79; O -1.37 1.31 2.16; O 1.20 0.88 2.49; O 0.52 2.95 0.42; O 2.54 1.71 -0.54; Hf 0.93 2.55 -1.63; Hf -0.06 -2.19 2.56; Hf -2.68 1.33 -1.71; Hf 2.28 2.16 1.42; O -1.15 2.70 -1.99; Hf -3.11 -1.71 -0.17"}, "highest_top": {"distance_from_the_lowest_site_Å": 3.8, "film's_bonds_changed_since_then": {"broken": {"Hf–O": 2}, "made": {"Hf–O": 3}}, "neighbours_Å": "O 2.25, O 2.35, O 2.40, O 2.49, O 2.64, O 2.65, Hf 2.71, Hf 2.79", "guest's_Bader_charge_e": 0.68, "cell's_moment_μB": 0, "highest_filled_level": {"over_the_film's_valence_edge_eV": 1.21, "share_on_the_guest": 0.28}, "film's_strain_energy_eV": 3.38, "atoms_within_3.6_Å_of_the_guest_xyz": "O -1.94 1.08 -0.35; O 1.91 0.38 1.31; O 1.08 1.65 -1.37; O -1.61 -1.16 1.51; O -0.16 2.23 1.40; O 1.69 -2.03 -0.19; Hf -0.27 -2.62 0.67; Hf 2.75 -0.09 -0.48; O -1.53 -2.17 -1.02; Hf -0.35 2.91 -0.73; Hf -2.50 -0.38 -1.73; Hf -3.00 0.57 1.31; O 2.28 -0.30 -2.48; O -1.46 0.98 -2.94; Hf 1.71 2.15 2.08; Hf 0.83 0.95 -3.34"}, "hops": [{"top_eV": 5.41, "neighbours_at_the_top_Å": "O 2.25, O 2.35, O 2.40, O 2.49, O 2.64, O 2.65, Hf 2.71, Hf 2.79", "next_site_eV": 1.54, "neighbours_there_Å": "O 2.43, O 2.45, O 2.49, O 2.60, Hf 3.14", "guest_moves_Å": 6.2, "film's_largest_move_Å": 0.5, "lesser_sites_passed": 2}, {"top_eV": 3.56, "neighbours_at_the_top_Å": "O 2.35, O 2.49, O 2.51, O 2.64, Hf 2.95", "next_site_eV": 2.62, "neighbours_there_Å": "O 2.40, O 2.56, O 2.57, O 2.57, O 2.62", "guest_moves_Å": 0.3, "film's_largest_move_Å": 1.9}, {"top_eV": 4.07, "neighbours_at_the_top_Å": "O 2.18, O 2.32, O 2.69", "next_site_eV": 2.22, "neighbours_there_Å": "O 2.25, O 2.62, O 2.68, O 2.68, Hf 2.85, Hf 2.96", "guest_moves_Å": 4.5, "film's_largest_move_Å": 1.9, "lesser_sites_passed": 2}, {"top_eV": 3.53, "neighbours_at_the_top_Å": "O 2.44, O 2.47, O 2.62, O 2.70, Hf 3.01, Hf 3.09", "next_site_eV": 1.51, "neighbours_there_Å": "O 2.40, O 2.69, O 2.70, Hf 3.18", "guest_moves_Å": 0.7, "film's_largest_move_Å": 1.9, "lesser_sites_passed": 2}, {"top_eV": 4.26, "neighbours_at_the_top_Å": "O 2.06, O 2.49, O 2.58, O 2.70, Hf 2.76", "next_site_eV": 2.5, "neighbours_there_Å": "O 2.21, O 2.66, Hf 2.83, Hf 3.13", "guest_moves_Å": 3.9, "film's_largest_move_Å": 0.5}, {"top_eV": 3.93, "neighbours_at_the_top_Å": "O 2.30, O 2.30, O 2.60, O 2.70, Hf 2.90, Hf 2.94", "next_site_eV": 2.02, "neighbours_there_Å": "O 2.25, O 2.29, O 2.60, Hf 2.89, Hf 2.94", "guest_moves_Å": 1.7, "film's_largest_move_Å": 1.9}], "film's_bonds_changed_at_the_end": {"broken": {"Hf–O": 1}, "made": {"Hf–O": 1}}, "lasting_change_in_the_film_eV": -0.08}}, "cell 4": {"search": "23 paths that a learned potential proposed, 817 pulls and 24 bands met 374 sites and 102 converged saddles, in 42,044 force calls, of which the last 9,417 gained little or nothing. It had gone on from a lower site that was found after it first ended.", "r²SCAN": {"lowest_site": {"film's_bonds_changed": {"broken": {"Hf–O": 15}, "made": {"Hf–O": 17}}, "neighbours_Å": "O 2.36, O 2.42, O 2.60, Hf 3.27", "guest's_Bader_charge_e": 0.73, "cell's_moment_μB": 0, "highest_filled_level": {"over_the_film's_valence_edge_eV": 0.55, "share_on_the_guest": 0.35}, "film's_strain_energy_eV": 0.43, "atoms_within_3.6_Å_of_the_guest_xyz": "O -1.00 1.82 -1.13; O 2.03 -0.23 -1.30; O -0.91 -2.12 -1.20; O 1.54 2.30 0.00; O 1.91 -1.16 1.95; O -0.78 -2.49 1.51; O -1.20 0.22 2.84; Hf 1.14 -2.88 1.05; Hf -0.21 3.41 -0.21; Hf 1.05 0.11 3.32; Hf -2.30 -2.76 0.10"}, "highest_top": {"distance_from_the_lowest_site_Å": 7.2, "film's_bonds_changed_since_then": {"broken": {"Hf–O": 12}, "made": {"Hf–O": 9}}, "neighbours_Å": "O 2.21, O 2.24, O 2.61, Hf 2.82", "guest's_Bader_charge_e": 0.62, "cell's_moment_μB": 0, "highest_filled_level": {"over_the_film's_valence_edge_eV": 0.46, "share_on_the_guest": 0.24}, "film's_strain_energy_eV": 4.29, "atoms_within_3.6_Å_of_the_guest_xyz": "O 1.44 -1.35 -1.00; O -1.66 -1.14 -0.99; O 1.80 -0.71 1.74; Hf -1.70 1.51 1.67; O 0.09 2.48 1.35; O -0.47 1.40 -2.53; O -2.73 1.31 -0.10; Hf 3.00 -0.44 -0.01; Hf -2.21 0.55 -2.05; Hf -1.07 -2.92 -0.17; Hf 1.49 1.15 2.50; O 2.71 1.48 0.77; O -0.38 0.70 3.10; O -1.66 -2.20 1.72; Hf 1.47 3.10 -0.02; O 2.15 2.16 -1.75; O 0.55 -3.25 1.26"}, "hops": [{"top_eV": 2.1, "top_is": "the highest point of a pull or a band, as no saddle converged", "neighbours_at_the_top_Å": "O 2.19, O 2.64, Hf 3.38", "next_site_eV": 0.21, "neighbours_there_Å": "O 2.44, O 2.48, O 2.52", "guest_moves_Å": 0.3, "film's_largest_move_Å": 0.8}, {"top_eV": 5.56, "neighbours_at_the_top_Å": "O 2.29, O 2.35, O 2.44, Hf 2.87", "next_site_eV": 5.25, "neighbours_there_Å": "O 2.35, O 2.36, O 2.42, Hf 2.92", "guest_moves_Å": 4.5, "film's_largest_move_Å": 1.3, "lesser_sites_passed": 2}, {"top_eV": 5.55, "neighbours_at_the_top_Å": "O 2.30, O 2.37, O 2.49, O 2.63, O 2.71, Hf 2.82", "next_site_eV": 4.38, "neighbours_there_Å": "O 2.25, O 2.30, O 2.45, O 2.47, Hf 2.76, Hf 2.89, Hf 2.97", "guest_moves_Å": 2.2, "film's_largest_move_Å": 1.4, "lesser_sites_passed": 2}, {"top_eV": 5.7, "neighbours_at_the_top_Å": "O 2.21, O 2.24, O 2.61, Hf 2.82", "next_site_eV": 2.22, "neighbours_there_Å": "O 2.38, O 2.56, Hf 3.14, Hf 3.34", "guest_moves_Å": 2.9, "film's_largest_move_Å": 2.5, "lesser_sites_passed": 2}, {"top_eV": 5.43, "neighbours_at_the_top_Å": "O 2.28, O 2.35, O 2.51", "next_site_eV": 4.0, "neighbours_there_Å": "O 2.25, O 2.59, O 2.60, O 2.62, Hf 3.02", "guest_moves_Å": 4.8, "film's_largest_move_Å": 1.6}], "film's_bonds_changed_at_the_end": {"broken": {"Hf–O": 12}, "made": {"Hf–O": 18}}, "lasting_change_in_the_film_eV": 2.52}}}, "doubts": ["Some of these results are doubtful; see the notes after them."], "notes_on_the_results": {"doubts": ["In cell 4 the guest leaves the film damaged, so a lower way probably exists, which may be a collective one."]}, "run_times": ["further relaxations at one charge, in r²SCAN at the searches' cutoff, in our DFT code, 4 runs (109 atoms): 53 to 69 s each on one H100.", "a stretch of the search for hops, in r²SCAN at the searches' cutoff, in our DFT code, 13 runs (109 atoms): 363 to 1,706 s each on one H100.", "searches for saddles and their ends with a learned potential, and not DFT, 12 runs (109 atoms): 319 to 926 s each on one shared H100.", "saddles from proposed paths, in r²SCAN at the searches' cutoff, in our DFT code, 6 runs (109 atoms): 44 to 322 s each on one H100.", "bands that could complete a lower chain, in r²SCAN at the searches' cutoff, in our DFT code, 3 runs (109 atoms): 17 to 81 s each on one H100.", "relaxations of the film with the guest taken out, in r²SCAN at the searches' cutoff, in our DFT code, 6 runs (108 atoms): 184 to 600 s each on 4 vCPUs (AMD EPYC 9755).", "single points in r²SCAN, with the search for lower states, in our DFT code, 18 runs (108 to 109 atoms): 122 to 1,159 s each on 8 vCPUs (AMD EPYC 9755).", "single points in r²SCAN, then r²SCAN+rVV10, then PBEsol, with the search for lower states, in our DFT code, 9 runs (109 atoms): 174 to 292 s each on 8 vCPUs (AMD EPYC 9755).", "single points in HSE06, then DD-PBE0, with the search for lower states, in our DFT code, 9 runs (109 atoms): 17 to 24 s each on one H100."]}